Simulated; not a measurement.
{"formula": "CuFeO", "space_group": "P4/nmm", "property": "magnetic moments under pressure", "method": {"name": "r²SCAN, from cells of slightly less and more volume with the shape and atoms relaxed, at 0 K", "program": "dft", "known_error": "In our tests of r²SCAN on three strongly magnetic metals, the net moment's fall with pressure was within 12% of the measured one in two of them, but three times too small in YFe₂, and in 29 crystals whose d ln m/d ln V was 1 or more, another meta-GGA found no magnetic order in half, and typically differed by a factor of two in the rest."}, "notes": ["The remaining notes are on the crystal's structure and ground state.", "r²SCAN binds monovalent Cu in oxides too weakly against divalent Cu and the metal, by about 0.1 eV for each Cu atom in our test against measurement. So it makes Cu₂O unstable against CuO and Cu, though the real one is stable.", "Without a U, r²SCAN can turn an insulating oxide or halide with moments into a metal.", "r²SCAN can give a metal moments that are too large, or that the real one lacks, and can choose the wrong order.", "r²SCAN puts the magnetic metals Cr, Fe and Co too low in energy beside many of their compounds, so this crystal's energy above the hull may be too high."], "values": {"log_moment_slope_with_log_volume": 0.11, "hydrostatic_bulk_modulus_GPa": 174}, "structure": {"origin_choice": 2, "cell": {"a": 2.945, "c": 7.123}, "sites": [["Cu", "2c", 0.25, 0.25, 0.0833], ["Fe", "2c", 0.25, 0.25, 0.6811], ["O", "2c", 0.25, 0.25, 0.3734]], "relaxed_in": "r²SCAN", "starting_structure": "a calculated one from the Alexandria database"}, "ground_state": {"method": "r²SCAN", "program": "dft", "energy_above_hull_meV_per_atom": 286, "magnetic_order": "antiferromagnetic"}, "notes_on_the_results": {"notes": ["With 2% less and more volume (steps of 0.02 in ln V), and the shape and atoms relaxed, in the same magnetic order, the pressure changes by +3.65 and −3.30 GPa, which is a bulk modulus of 174 GPa. Each 1% of volume changes a by 0.28% and c by 0.44%.", "The integral of the spin density's size, which is 1.35 μB per atom, changes by −0.23% when squeezed and by +0.22% when stretched, so d ln m/d ln V is 0.11.", "The remaining notes are on the crystal's structure and ground state.", "The crystal's relaxation began in space group Pmmn with 6 atoms in the primitive cell, and ended within 0.03 Å of the higher symmetry of space group P4/nmm."]}, "run_times": {"this_property": ["r²SCAN relaxation in a fixed cell, 7 runs (6 atoms, 1,440 k-points, spin-polarised): from 13 s to 25 s (both of those: 2 steps) on 16 vCPUs, summing to 2.0 min."]}}